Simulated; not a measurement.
{"subject": "Segregation of P in place of Cu to the coincidence interface of Al-terminated θ-CuAl2(001) with Ta-terminated WC-type TaN(0001)", "series": ["Guests in place of Cu at the coincidence interface of Al-terminated θ-CuAl2(001) with Ta-terminated WC-type TaN(0001), in which the guest changes", "P in place of Cu at the interfaces of CuAl2 (θ phase), in which the other material or the faces that meet changes"], "method": "Plane-wave PAW r²SCAN, at a cutoff of 510 eV, with no spin–orbit coupling, zero-point energy or entropy. The periodic cell has 198 sites and one guest for every 1.08 nm² of the interface, 8.5 Å from its images. Its size is fixed, and its second interface, whose atoms are held, is 13.0 Å away across the CuAl2. The learned potential PET-MAD proposed forms at the interface from 41 starts. r²SCAN relaxed 9 of those forms, mostly the likeliest to be lowest. The perfect crystal, in a cell of 96 sites, was searched likewise. Throughout, the perfect crystal included, the guest replaces one Cu atom. It may prefer another sort of site, which isn't compared here. A guest beside a vacancy wasn't tried, and a large one may lie lower there. Nor was it tried on the sites of the TaN or inside that, where it may lie lower. Relaxations ran to 0.015 eV/Å, looser than the program's default, on 4 k-points with a Gaussian smearing of 0.25 eV. Each energy is a single point on 22 k-points, at a smearing of 0.15 eV, with a search for lower electronic states, extrapolated to no smearing. In those the program solves a few k-points and interpolates to the rest, which isn't its default, and the search's trials take a coarser mesh. The other cells' meshes are about as dense. The other methods are such single points on r²SCAN's lowest structures, scaled to their own volume of CuAl2: PBEsol (480 eV, lengths × 1.0011) and RPBE (480 eV, lengths × 1.0199). Neighbours are an element's atoms up to 1.25 times as far as its nearest. A Bader charge is left out where the program warned that the basins are ill-defined. A segregation energy is a form's energy less that of the guest's lowest form in the perfect crystal, so a negative one means that the interface binds it. Whether the guest would dissolve or precipitate isn't tested.", "known_errors": "In our tests on 6 cases at interfaces, twice the area moved the lowest segregation energy by 0.04 eV on average (8% of the mean size, and at most 0.11 eV), and the change in the work of separation by 0.07 eV on average (8% of the mean size, and at most 0.18 eV). Harder searches on other potentials found a form over 0.05 eV lower, in the bulk or at the interface, in none of 20 random cases, and on the faces in 4 of 20. None of those tests had a compound wire or SiO2. ", "lab_check": "Too few measurements could be compared to pass or fail our segregation energies at interfaces. Against the only one, a loosely measured enthalpy at Al's interface with Al₂O₃, r²SCAN bound the guest too weakly, by 57% of the measured size.", "clean_interface": {"method": "r²SCAN", "surface_cells_of_wire_and_partner": [3, 15], "angle_between_their_shortest_lattice_vectors_deg": 15.0, "wire_strain_percent": 0, "partner_principal_strains_percent": [0.1, -3.7], "wire_thickness_A": 13.0, "partner_thickness_A": 11.0, "wire_atoms_in_a_full_layer": 18, "wire_atoms_added_at_the_interface": 3, "wires_outer_layers": [{"atoms": 15, "spacing_from_the_partners_first_layer_A": 2.29}], "pairs_across_the_interface": {"Al-N": {"shortest_A": 3.65}, "Al-Ta": {"shortest_A": 2.73, "within_3.49_A": {"pairs_per_nm2": 41.7, "mean_A": 2.83}}, "Cu-Ta": {"shortest_A": 4.0}}, "work_of_separation_J_m2": 4.26, "parted_face": "The faces keep the interface's own arrangement or number of atoms, so they aren't both perfect.", "work_of_adhesion_against_a_perfect_face_J_m2": 3.75, "work_of_parting_one_layer_within_the_wire_J_m2": 2.36, "found_by": "learned potentials' searches over translations and the number of the wire's formula units, with the lowest forms relaxed in r²SCAN. The orientation and termination were chosen, and the interface was kept sharp.", "antisites": "Unlike atoms of the wire have changed places beside the clean interface, so some may lie on the other element's sites. Sites here are named by their atoms in the clean cell. So a guest or vacancy in such an atom's place is really on the other sublattice, and its binding includes that antisite's removal, while the other element in its place restores the crystal's order."}, "in_the_perfect_crystal": [{"form": "in place of Cu", "r²SCAN": {"site_without_the_guest": {"neighbours": "2 Cu at a mean 2.40 Å and 8 Al at a mean 2.56 Å", "Voronoi_volume_A3": 12.1}, "guest_to_neighbours_A": {"Cu": [2.37, 2.37], "Al": [2.65, 2.65, 2.65, 2.65, 2.65, 2.65, 2.65, 2.66]}, "guest_Voronoi_volume_A3": 13.2, "largest_move_of_the_host_A": 0.1, "guest_Bader_charge_e": -2.15}}], "at_the_interface": [{"form": "in place of Cu, 3.2 Å from the plane (the roomiest site)", "such_places_per_nm2": 0.93, "r²SCAN": {"site_without_the_guest": {"neighbours": "7 Al at a mean 2.68 Å and 3 Cu at a mean 2.71 Å", "Voronoi_volume_A3": 14.5}, "guest_off_that_site_A": 0.82, "guest_to_neighbours_A": {"Cu": [2.26], "Al": [2.38, 2.51, 2.51, 2.53, 2.81, 2.82]}, "guest_Voronoi_volume_A3": 15.4, "largest_move_of_the_host_A": 0.35, "guest_Bader_charge_e": -2.12, "segregation_energy_eV": -0.9}}, {"form": "off its site, 3.5 Å from the plane, with one Cu site (the tightest) left empty 1.9 Å away", "such_places_per_nm2": 0.93, "r²SCAN": {"site_without_the_guest": {"neighbours": "2 Cu at a mean 2.43 Å and 7 Al at a mean 2.50 Å", "Voronoi_volume_A3": 12.4}, "guest_off_that_site_A": 1.89, "guest_to_neighbours_A": {"Al": [2.31, 2.41, 2.42, 2.44], "Cu": [2.35]}, "guest_Voronoi_volume_A3": 15.8, "largest_move_of_the_host_A": 1.55, "segregation_energy_eV": -0.71}}, {"form": "off its site, 3.3 Å from the plane, with one Cu site left empty 1.8 Å away", "such_places_per_nm2": 0.93, "r²SCAN": {"site_without_the_guest": {"neighbours": "6 Al at a mean 2.54 Å and 3 Cu at a mean 2.46 Å", "Voronoi_volume_A3": 13.0}, "guest_off_that_site_A": 1.8, "guest_to_neighbours_A": {"Al": [2.33, 2.36, 2.39, 2.43], "Cu": [2.41]}, "guest_Voronoi_volume_A3": 15.4, "largest_move_of_the_host_A": 1.09, "guest_Bader_charge_e": -2.15, "segregation_energy_eV": -0.7}}, {"form": "in place of Cu, 3.1 Å from the plane", "such_places_per_nm2": 0.93, "r²SCAN": {"site_without_the_guest": {"neighbours": "6 Al at a mean 2.58 Å and 3 Cu at a mean 2.49 Å", "Voronoi_volume_A3": 13.3}, "guest_off_that_site_A": 0.37, "guest_to_neighbours_A": {"Cu": [2.34, 2.42, 2.42], "Al": [2.36, 2.38, 2.67, 2.71]}, "guest_Voronoi_volume_A3": 14.1, "largest_move_of_the_host_A": 0.41, "guest_Bader_charge_e": -1.67, "segregation_energy_eV": -0.4}}, {"form": "off its site, 2.5 Å from the plane, with one Cu site left empty 2.7 Å away", "such_places_per_nm2": 0.93, "r²SCAN": {"site_without_the_guest": {"neighbours": "7 Al at a mean 2.46 Å and 1 Cu at a mean 2.44 Å", "Voronoi_volume_A3": 12.9}, "guest_off_that_site_A": 2.71, "guest_to_neighbours_A": {"Al": [2.3, 2.37, 2.38, 2.54, 2.54, 2.64]}, "guest_Voronoi_volume_A3": 15.1, "largest_move_of_the_host_A": 0.4, "guest_Bader_charge_e": -2.54, "segregation_energy_eV": -0.24}}, {"form": "off its site, 2.6 Å from the plane, with one Cu site left empty 2.9 Å away", "such_places_per_nm2": 0.93, "r²SCAN": {"site_without_the_guest": {"neighbours": "1 Cu at a mean 2.37 Å and 8 Al at a mean 2.54 Å", "Voronoi_volume_A3": 12.7}, "guest_off_that_site_A": 2.94, "guest_to_neighbours_A": {"Al": [2.32, 2.41, 2.46, 2.5, 2.53, 2.55], "Cu": [3.13, 3.5, 3.88]}, "guest_Voronoi_volume_A3": 14.7, "largest_move_of_the_host_A": 0.99, "segregation_energy_eV": 0.03}}], "lowest_form": {"segregation_energy_eV": {"r²SCAN": -0.9, "PBEsol": -0.77, "RPBE": -0.78}, "agreement": "The methods agree on the sign. In r²SCAN, PBEsol and RPBE the interface binds the guest. They span 0.13 eV, or 14% of the largest."}, "cohesion": {"method": "The cell is parted between its two materials by 13 Å of vacuum, with a dipole correction, and relaxed. The change in the work of separation is the guest's energy on the faces less that in its lowest form at the interface (Rice and Wang's measure), so a positive one strengthens it and a negative one embrittles it. This is ideal brittle parting, with no plasticity, and it matters only as far as the guest gathers there. r²SCAN relaxed 5 of the potential's forms on the faces. The two materials stay joined at the cell's second interface.", "lab_check": "This sort missed its lab check, of the sign of a guest's effect on adhesion. With the guest in the lowest form that counted on either face, r²SCAN (in some cases r²SCAN+rVV10) had the right sign in 12 of 13 cases where it lowers a measured adhesion, and in 6 of 11 where it raises one (3 of 11 before we found values on oxides' faces unsound, and stopped counting them). With the guest kept on the wire's face those were 9 of 13 and 9 of 11. Most of the measurements are loose, and a bare face can be far more reactive than a real one.", "doubts": ["Some of these results are doubtful; see the notes after them."], "with_the_guest_on_the_face_of_the_wire": {"form": "0.5 Å beneath the outermost plane of the face of CuAl2, though open to the vacuum, with one Cu site left empty 1.8 Å away", "r²SCAN": {"site_without_the_guest": {"neighbours": "6 Al at a mean 2.54 Å and 3 Cu at a mean 2.69 Å", "Voronoi_volume_A3": 14.7}, "guest_off_that_site_A": 1.79, "guest_to_neighbours_A": {"Al": [2.39, 2.41, 2.42, 2.43], "Cu": [3.22, 3.71]}, "largest_move_of_the_host_A": 1.35, "change_in_work_function_eV": 0.09, "segregation_energy_eV": -1.79}, "change_in_work_of_separation_eV_per_guest": {"r²SCAN": -0.9, "PBEsol": -0.64, "RPBE": -0.77}, "at_this_coverage": {"r²SCAN": {"J_m2": -0.13, "percent_of_the_clean_work": -3.1}}, "agreement": "The methods agree on the sign. In r²SCAN, PBEsol and RPBE it lowers the work of this parting, which may not be the easiest. They span 0.26 eV, or 29% of the largest."}, "with_the_guest_on_the_face_of_the_other_material": "No form there counted, so there's no value, though that parting may be the easier one.", "notes_on_the_results": {"doubts": ["A form on the faces that relaxed about 0.1 eV lower isn't counted, since in it the guest and another defect lie apart.", "A form on the faces that relaxed about 0.7 eV lower isn't counted, since in it the host slid or rebuilt.", "A form that counts on the faces moves three or more of the host's atoms by over 0.6 Å in this narrow cell, so its energy may depend on the coverage. ", "In r²SCAN, on the faces, the cell without the guest is magnetic, which may be an artefact.", "The clean CuAl2 parts more easily within itself, so this isn't where the joint would break, and its own atoms may also gain by staying on the other face.", "So its faces are metastable, and the value of a guest that disturbs them is unsure by up to about 1.5 eV."]}}, "structure": {"about": "The lowest form at the interface, relaxed in r²SCAN, in Å, from the guest outwards. The interface is normal to z.", "cell": [[6.001, 6.001, 0.0], [-12.001, 6.001, 0.0], [-0.927, -0.064, 23.993]], "atoms": "P 0.00 0.00 0.00; Cu 0.81 0.64 -2.01; Al 1.15 0.25 2.08; Al -0.62 2.39 -0.45; Al 1.56 -1.68 -1.01; Al -2.43 -0.07 -0.69; Al -1.58 1.11 2.03; Al -0.85 -1.80 2.00; Al 2.86 1.55 -0.93; Cu -2.43 -2.40 0.18; Al -0.36 -3.58 -0.68; Al -0.15 -1.46 -3.40; Al 0.35 3.07 2.05; Al -1.30 1.60 -3.09; Al 1.94 -2.56 2.01; Cu -2.19 -2.32 -2.13; Al -3.53 -1.01 1.98; Al 2.78 -0.39 -3.25; Cu 3.60 -2.34 0.26; Al -3.59 2.44 -0.34; Al 3.15 2.21 2.05; Al 4.00 -0.58 1.97; Al 1.71 2.68 -3.23; Cu 0.70 0.59 -4.44; Ta 0.00 1.43 4.32; Al -3.13 -0.33 -3.29; Ta 0.79 -1.38 4.28; Cu -2.20 3.70 -1.88; Ta -2.00 -0.56 4.29; Al 4.70 -0.45 -0.96; Cu -4.86 0.38 0.33; Al -2.38 3.77 2.06; Cu 3.72 -2.45 -2.15; Al -0.04 -4.50 2.09; Al -4.59 -1.81 -0.95; Al 1.72 -3.38 -3.38; Ta 2.79 0.62 4.30; Al -4.42 1.90 2.12; Al 2.79 -4.48 -0.88; Cu -5.09 0.64 -2.02; Cu -2.20 -2.35 -4.52; Ta -2.80 2.23 4.33; Ta -1.22 -3.38 4.33; Al -0.19 4.62 -3.25; N 1.19 0.23 5.77; Cu -3.15 5.04 0.12; Al 4.72 1.59 -3.31; Al -4.28 2.72 -3.26; Ta 3.60 -2.17 4.32; Al -0.19 2.68 -5.40; Cu -2.22 3.63 -4.34; N -0.82 -1.76 5.77; N -1.61 1.04 5.78; Ta -0.80 4.23 4.32; Al 1.78 -1.38 -5.77; Ta 1.60 -4.18 4.31; Al 4.82 -3.42 2.03; Al 2.72 -5.32 2.01; Al 2.80 1.54 -5.45; Al -2.93 1.39 -5.48; Cu 3.74 -2.49 -4.55; Ta -4.01 -2.57 4.30; Ta -4.80 0.23 4.32; Al -1.03 -0.63 -6.37; N 0.39 3.04 5.78; N 1.98 -2.56 5.77; Al -0.24 -3.41 -5.82; Cu 6.78 0.33 0.18; Al 5.75 -1.41 -3.40; Al -6.55 -0.19 2.01; Cu -5.22 0.66 -4.39; N -3.61 -0.96 5.77; Al -6.40 2.48 -0.67; Cu 0.92 0.91 -6.82; N 3.18 2.23 5.78; N 3.98 -0.56 5.77; Ta 5.60 -0.18 4.30; Al -4.25 -1.38 -5.48; Al -7.02 -0.32 -0.81; Cu 6.73 0.67 -2.16; Al -3.24 5.63 -3.15; Al 4.64 -0.26 -5.52; Al 6.86 -1.38 1.99; N -2.41 3.84 5.79; N -0.01 -4.57 5.77; Ta -0.01 1.43 7.22; Ta 0.79 -1.37 7.22; Cu 7.12 -1.68 -1.40; N -4.42 1.84 5.78; Ta -2.01 -0.57 7.22; Ta -3.60 5.03 4.33; Ta -5.61 3.04 4.29; Ta 2.79 0.63 7.22; Cu -2.54 -2.61 -6.86; Cu -2.28 3.44 -6.73; Al 2.63 -4.26 -6.31; Ta -1.21 -3.37 7.22; Ta -2.80 2.23 7.22; Al -7.30 1.48 -3.19; N 4.79 -3.36 5.77; Cu 6.82 0.66 -4.56; Cu 4.08 -2.16 -6.87; Ta 3.59 -2.17 7.21; Al -4.20 4.58 -5.57; N 2.79 -5.36 5.77; Ta -0.80 4.23 7.22; Cu -5.00 0.72 -6.76; Ta 1.59 -4.17 7.21; Al 0.09 4.28 -7.47; N -6.41 -0.16 5.77; Ta -4.01 -2.57 7.22; Ta -4.81 0.23 7.21; Al -6.14 2.65 -5.55; N 1.19 0.23 8.68; Cu 0.34 -0.26 -8.77; Ta -7.60 1.03 4.28; Al -0.68 1.87 -8.58; Al 2.69 -0.43 -8.39; Al 0.96 -2.59 -8.39; N -1.61 1.03 8.67; N -0.81 -1.76 8.68; N 6.79 -1.36 5.77; Cu -1.36 -1.95 -8.77; Ta 5.59 -0.17 7.21; Al 2.07 2.30 -8.59; N 0.39 3.04 8.68; N 1.99 -2.56 8.66; Al -7.40 -0.20 -5.57; Al -3.49 -0.94 -8.56; N -3.61 -0.97 8.67; Al -3.51 1.90 -8.60; Cu 6.53 0.28 -6.89; Ta -3.61 5.03 7.21; N 3.19 2.23 8.68; N 3.99 -0.56 8.67; Ta -5.61 3.03 7.21; N -2.41 3.84 8.67; N -0.02 -4.56 8.66; Al 4.80 1.68 -8.40; N -4.41 1.84 8.66; Cu 3.30 -3.06 -8.85; Cu -1.81 3.98 -8.95; Al 5.21 -0.86 -8.63; Cu 1.44 -4.91 -8.85; Ta 0.00 1.43 10.13; Ta 0.79 -1.37 10.14; Ta -2.01 -0.57 10.13; N 4.79 -3.36 8.65; Ta -7.61 1.03 7.20; Ta 2.79 0.63 10.14; N 2.79 -5.36 8.65; Cu -5.59 0.19 -8.95; Ta -2.81 2.23 10.12; Ta -1.21 -3.37 10.14; N -6.41 -0.17 8.67; Al 5.78 -3.48 -8.49; Ta 3.59 -2.16 10.11; Ta -0.81 4.23 10.14; Ta -1.12 -0.48 -10.96; Ta 1.59 -4.16 10.10; N 6.79 -1.36 8.66; Ta 0.91 1.47 -10.97; Ta 1.74 -1.32 -10.92; Ta -4.01 -2.57 10.13; Ta -4.81 0.23 10.11; Ta -1.91 2.29 -11.00; Ta -0.28 -3.33 -10.92; Ta 3.73 0.68 -10.87; Ta 5.59 -0.17 10.11; Al 7.85 -1.39 -8.49; N 1.20 0.23 11.59; Ta -3.07 -2.51 -10.97; Ta -3.89 0.31 -11.00; Ta 0.12 4.28 -10.88; N -1.61 1.04 11.55; N -0.82 -1.76 11.60; Al -8.09 0.46 -8.59; Ta -3.61 5.03 10.10; Ta -5.61 3.03 10.11; N 0.39 3.04 11.58; N 2.00 -2.56 11.55; Ta 2.53 -4.13 -11.04; Ta 4.54 -2.12 -11.00; N -3.61 -0.97 11.55; N 3.20 2.22 11.59; N 3.99 -0.56 11.56; Ta -4.70 3.10 -10.94; N -0.01 -4.57 11.55; N -2.40 3.84 11.57; Ta -2.72 5.13 -11.02; N -4.42 1.85 11.54; Ta -7.61 1.03 10.10; Ta 6.52 -0.13 -10.99; N 4.80 -3.36 11.53; Ta -6.73 1.12 -11.02; N 2.79 -5.36 11.50; N -6.42 -0.17 11.57; N 6.79 -1.37 11.53"}, "run_times": ["relaxations with the learned potential PET-MAD, which propose the guest's sites, 3 runs (96 to 198 atoms): 83 to 548 s each on 16 vCPUs (AMD EPYC, Intel Xeon).", "r²SCAN relaxation, 4 runs (96 atoms): 77 to 697 s each on 8 vCPUs (AMD EPYC).", "r²SCAN single point, with a search for lower electronic states, in the DFT code, 2 runs (96 atoms): 359 to 537 s each on 8 vCPUs (AMD EPYC).", "PBEsol stresses of the perfect crystal, for its lattice, in the DFT code (6 atoms): 51 s on 16 vCPUs (AMD EPYC).", "PBEsol single point, with a search for lower electronic states, in the DFT code, 2 runs (96 atoms): 186 to 279 s each on 8 vCPUs (Intel Xeon).", "RPBE stresses of the perfect crystal, for its lattice, in the DFT code (6 atoms): 49 s on 16 vCPUs (AMD EPYC).", "RPBE single point, with a search for lower electronic states, in the DFT code, 2 runs (96 atoms): 194 to 235 s each on 8 vCPUs (AMD EPYC).", "r²SCAN relaxation, 14 runs (198 atoms): 16 to 58 s each on one H100.", "r²SCAN relaxation, 13 runs (198 atoms): 346 to 1,368 s each on 16 vCPUs (AMD EPYC, AMD EPYC 9755, Intel Xeon).", "r²SCAN single point, with a search for lower electronic states, in the DFT code, 11 runs (198 atoms): 60 to 444 s each on one H100.", "PBEsol single point, with a search for lower electronic states, in the DFT code, 5 runs (198 atoms): 35 to 83 s each on one H100.", "RPBE single point, with a search for lower electronic states, in the DFT code, 5 runs (198 atoms): 32 to 200 s each on one H100."]}